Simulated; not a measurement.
{"formula": "BaPb(CO3)2", "space_group": "C2/c", "property": "refractive index and optical absorption", "method": {"name": "r²SCAN with spin–orbit coupling, by independent particles, with the shift that would give HSE06's gap without the coupling, and without excitons, local fields or phonons", "program": "dft", "known_error": "In our tests it missed 15 measured gaps of compounds of Tl, Pb or Bi by 0.4 eV on average, mostly too low, and eight refractive indices were 4% too high."}, "notes": ["Each transition is smeared by 0.1 eV, which limits how well an onset is placed.", "Local fields, which are strong in a molecule or a molecular ion, would lower the index most along its bonds, and can halve the birefringence, though they hardly changed a carbonate's.", "The remaining notes are on the crystal's structure and ground state.", "The gap in r²SCAN is typically 20 to 30% too narrow, by our tests.", "With spin–orbit coupling a gap in r²SCAN is usually too narrow, so it needn't be nearer the real one than the gap without."], "structure": {"cell": {"a": 8.807, "b": 10.279, "c": 7.196, "beta": 112.89}, "sites": [["Ba", "4e", 0, 0.1462, 0.25], ["Pb", "4e", 0, 0.5982, 0.25], ["C", "8f", 0.2448, 0.3838, 0.2857], ["O", "8f", 0.1024, 0.3852, 0.1367], ["O", "8f", 0.1774, 0.2236, 0.6565], ["O", "8f", 0.1979, 0.0096, 0.6174]], "relaxed_in": "r²SCAN", "starting_structure": "a calculated one from the Alexandria database"}, "values": {"refractive_index_at_long_wavelengths": 1.78, "electronic_permittivity": 3.19, "refractive_index_at_589_nm": 1.82, "refractive_index_at_589_nm_by_polarisation": {"at 25° from c": 1.7, "at 48° from a": 1.87, "along b": 1.88}, "birefringence_at_long_wavelengths": 0.168, "birefringence_at_589_nm": 0.181, "abbe_number": 36, "onset_of_direct_absorption_at_1_per_μm_eV": 5.36, "onset_above_band_gap_eV": 0.03, "onset_of_direct_absorption_at_10_per_μm_eV": 5.54, "direct_absorption_at_589_nm_per_μm": 0, "efficiency_of_an_ideal_solar_cell_0.5_μm_thick_by_direct_absorption_percent": 0.0}, "ground_state": {"method": "r²SCAN", "program": "dft", "energy_above_hull_meV_per_atom": 22, "magnetic_order": "none"}, "notes_on_the_results": {"notes": ["Every transition is moved up by 1.02 eV, which without the coupling would make the least direct gap 6.00 eV, as in HSE06. The coupling narrows r²SCAN's least direct gap by 0.67 eV, to 4.31 eV, which the shift makes 5.33 eV. The band gap is taken as 5.33 eV too, since the change in r²SCAN's would leave the one in HSE06 at 5.36 eV, above that direct gap.", "The polarisations' onsets lie close together: their spread, from where one reaches 1 per μm to where all do, is 0.04 eV.", "Up to 12 eV, the mean ε₂, smoothed by 0.1 eV, has peaks of 3.0 at 6.0 eV, 3.6 at 7.3 eV, 3.6 at 8.7 eV and 2.1 at 11.4 eV.", "Without the coupling, by the same functional and shift, absorption would reach 1 per μm at 6.00 eV, which is 0.10 eV above its band gap of 5.90 eV; the index at 589 nm would be 1.80; the Abbe number would be 40.8; a film's efficiency would be 0.0%."]}, "run_times": {"this_property": ["r²SCAN single point (20 atoms, 36 k-points): 18 s on 4 vCPUs (Intel Xeon).", "r²SCAN single point (20 atoms, 144 k-points): 10 s on 16 vCPUs (Intel Xeon).", "HSE06 single point with band energies (20 atoms, 3×3×3 k-mesh, bands at 8 k-points): 37 s on 16 vCPUs (Intel Xeon).", "r²SCAN+SOC single point with band energies (20 atoms, 36 k-points, with a search for the band edges over many further k-points): 18 s on 16 vCPUs (Intel Xeon).", "r²SCAN+SOC single point with independent-particle optics (20 atoms, 45 k-points, 1,215-point k-mesh for the optics, 282 bands): 6.8 min on 16 vCPUs (AMD EPYC).", "r²SCAN single point with independent-particle optics (20 atoms, 45 k-points, 1,215-point k-mesh for the optics, 141 bands): 35 s on 16 vCPUs (AMD EPYC).", "r²SCAN single point with independent-particle optics (20 atoms, 4×4×4 k-mesh, 141 bands, k·p interpolation between the k-points): 1.9 min on 4 vCPUs (Intel Xeon).", "Together these used 2.4 vCPU-hours."]}}